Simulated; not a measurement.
{"formula": "MnS2", "space_group": "Pa-3", "property": "relaxed structure and ground state", "method": {"name": "BEEF-vdW", "program": "VASP 6.6.1", "in_general": "The crystal is relaxed with density functional theory in VASP, a plane-wave PAW code, using BEEF-vdW, a nonlocal van der Waals functional that was trained on molecules, solids and surfaces, with spin. DFT starts from a learned potential's guess (PET-MAD or PET-OMat) where that lies near the starting structure, and from the starting structure too where the guess goes far. A few collinear magnetic orders are tried wherever a moment survives, and the relaxation keeps the starting symmetry unless such an order lowers it. All this is at 0 K, for perfectly ordered crystals, without zero-point energy, spin–orbit coupling or a Hubbard U. VASP gives the energies, forces and stresses, and our own optimiser moves the atoms and the cell, with the stress corrected for the finite cutoff."}, "values": {"volume_Å3_per_atom": 19.0, "density_g_per_cm3": 3.47, "formation_energy_eV_per_atom": -0.473, "band_gap_eV": 0.76, "least_direct_gap_eV": 0.93, "magnetic_order": "antiferromagnetic", "net_spin_moment_μB_per_formula_unit": 0.0, "largest_atomic_spin_moment_μB": 4.2}, "structure": {"cell": {"a": 6.109}, "sites": [["Mn", "4a", 0, 0, 0], ["S", "8c", 0.4007, 0.4007, 0.4007]], "relaxed_in": "BEEF-vdW", "starting_structure": "a measured one from the Crystallography Open Database", "before_relaxation": {"space_group": "Pa-3", "cell": {"a": 6.097}, "sites": [["Mn", "4a", 0, 0, 0], ["S", "8c", 0.4012, 0.4012, 0.4012]]}}, "measured": ["The calculation began from the structure of COD 9008044 (Zeitschrift fur Kristallographie 89 182 1934)."], "notes_on_the_results": {"notes": ["Relaxed MnS₂: space group Pa-3, 12 atoms in the primitive cell, 19.00 Å³ per atom, 3.47 g/cm³", "Neighbours: Mn has 6 S at 2.59 Å [MnS₆ octahedron, angles 87 to 93°]. S has 1 S at 2.10 Å and 3 Mn at 2.59 Å.", "Formation energy: −0.473 eV per atom, from α-Mn (space group I-43m, taken as ferrimagnetic, unlike the real metal) and orthorhombic S₈ (space group Fddd).", "Magnetism: antiferromagnetic, with no net moment. Spins are opposed in 2/3 of the Mn–Mn pairs at 4.32 Å and in 1/3 at 6.11 Å. The moments within atomic spheres, whose radii are about 0.4 of each atom's shortest bond and so grow with it, are Mn ±4.20 μB.", "This is the lowest state found from seven collinear starts. On the structure relaxed from parallel spins, rougher runs with fewer k-points give the states these energies in meV per Mn, by the share of Mn–Mn pairs that are opposed: this order (2/3 at 4.37 Å and 1/3 at 6.18 Å), −128; 2/3 at 4.37 Å and none at 6.18 Å, −122; half at 4.37 Å and all at 6.18 Å, −110; half at 4.37 Å and 2/3 at 6.18 Å, −107; parallel, 0. With each relaxed and with the full k-points, this state lies 141 meV per Mn below parallel spins. In the rougher runs, another order has nearly this one's energy, and a gap in BEEF-vdW that is about 0.4 eV narrower. The list leaves out further states, from −91 up. In the list, the state at 0 is a metal.", "This order shifts atoms by up to 0.03 Å, which is averaged out in the structure above. Before that averaging, Mn has 6 S at 2.56 to 2.62 Å.", "Band gap (BEEF-vdW): 0.76 eV, indirect. The least direct gap is 0.93 eV. That is in the zone of the magnetic cell, which is twice as large as the crystal's primitive cell and folds its bands."]}, "run_times": {"this_calculation": ["The learned potential PET-OMat, first guess at the structure, which DFT may not use (12 atoms): 10 s on 4 vCPUs (Intel Xeon).", "VASP, BEEF-vdW single point, 8 runs (12 atoms, spin-polarised): from 71 s to 4.5 min (both of those: 5×5×5 k-mesh, light settings) on 16 vCPUs, summing to 19 min.", "VASP, BEEF-vdW single point, 7 runs (24 atoms, spin-polarised): from 3.0 min (54 k-points, light settings) to 9.2 min (64 k-points, light settings) on 32 vCPUs, summing to 47 min.", "The learned potential PET-OMat, finite-difference Hessian to precondition DFT's relaxation, 3 runs: from 9 s to 9 s (both of those: 12 atoms) on 4 vCPUs (Intel Xeon), summing to 27 s.", "VASP, BEEF-vdW relaxation, 2 runs (12 atoms, spin-polarised): 5.4 min (5×5×5 k-mesh, 3 steps) and 7.5 min (54 k-points, 4 steps) on 16 vCPUs (AMD EPYC).", "VASP, BEEF-vdW relaxation (24 atoms, 24 k-points, spin-polarised, 4 steps): 9.3 min on 32 vCPUs (AMD EPYC).", "VASP, BEEF-vdW single point with band energies (24 atoms, 64 k-points, bands at 179 k-points, spin-polarised): 61 min on 32 vCPUs (AMD EPYC).", "Together these used 71 vCPU-hours."]}}